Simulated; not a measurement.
{"material": "Fm-3m Pd(110) on P4/mmm MnIr(112)", "family": "joints between two conductors", "design": {"substrate": "MnIr", "film": "Pd", "fit": 1}, "method": "One abrupt interface between two stoichiometric slabs in vacuum, at 0 K, with the film strained to the substrate. Indices are on the axes of each space group's standard setting. Each crystal was relaxed beforehand in r²SCAN+rVV10 in VASP. The learned potential PET-MAD ranked its faces and endings, and with D3 chose the arrangement, and but for magnetic metals and some other magnets set the film's thinning and inner displacements and each slab's far face, which DFT holds as they are. r²SCAN+rVV10 in our DFT code (PAW, 480 eV, dipole correction) relaxed up to 6 Å on each side of the interface, and the same atoms of each slab alone, for up to three pairs of endings. The values are those of the pair with the highest work of separation less the cost of its two cuts, which is the potential's less what the bare slabs gain in DFT.", "check_against_measurements": {"summary": "The works were compared with published values for 30 pairs. The 6 pairs of solid elements, whose values rest on estimated surface energies, were 0.27 J/m² off (root mean square), but the 24 of a metal on a carbide, nitride or boride, mostly measured as liquid drops and then raised by 28% (the median by which the solid metals' calculated surface energies exceed their liquids' measured surface tensions), were 1.3 J/m² too high on average, and their differences hardly beat predicting none (1.15 against 1.26 J/m²). The work functions of 41 faces, nearly all of elements, were 0.31 eV off, and 0.11 eV too low on average. Works between other compounds, and the distance, are unchecked. About a fifth of the library was added after this comparison: most of its magnets, ordered alloys and semimetals, every crystal of over 24 atoms, and those with Pr, Nd or a noble gas.", "properties": {"work of separation": {"bar": "missed, with an error in a change of 1.18 J/m², against a bar of 0.45 and 1.44 for predicting no change", "least_change_taken_as_resolved": "1.45 J/m²"}, "contact potential": {"bar": "missed, with an error in a change of 0.41 eV, against a bar of 0.30 and 0.82 for predicting no change", "least_change_taken_as_resolved": "0.45 eV"}}}, "warnings": ["r²SCAN often makes a magnetic metal's moments too large, as it may MnIr's.", "Nothing tests how far the two crystals would react in time, or whether this interface could be grown. Other faces, endings or oxygen contents can give very different values."], "caution": "Some of these results are doubtful; see the notes after them.", "substrate": {"formula": "MnIr", "space_group": "P4/mmm", "lattice_lengths_A": [2.728, 2.728, 3.598], "face": "(112)", "cells_in_the_ending": 1, "outer_planes_before_relaxing": "MnIr, MnIr at 1.3 Å, MnIr at 2.6 Å", "on_the_relaxed_bare_face": "each element's outermost atom lies at a depth of 0.0 Å for Mn and 0.2 Å for Ir", "bare_work_function_eV": 4.32}, "film": {"formula": "Pd", "space_group": "Fm-3m", "lattice_lengths_A": [3.897, 3.897, 3.897], "face": "(110)", "cells_in_the_ending": 1, "outer_planes_before_relaxing": "Pd, Pd at 1.4 Å, Pd at 2.8 Å", "note": "The lattice lengths are the unstrained crystal's, and the bare levels the strained film's.", "bare_work_function_eV": 4.98}, "fit": "2 cells of Pd(110) on 1 of MnIr(112), with [001] along [1-10], in 20.4 Å² and 36 atoms; the film is strained by −1.0% and −4.3% in the plane and +3.2% along its normal", "values": {"work_of_separation_J_per_m2": 5.27, "shortest_distance_across_A": 2.66, "contact_potential_eV": 0.66}, "standard_errors": {}, "definitions": {"work_of_separation_J_per_m2": "The energy to part the interface into two relaxed slabs, with the film still strained.", "shortest_distance_across_A": "The shortest distance between an atom of the substrate and one of the film.", "contact_potential_eV": "The film's work function less the substrate's, on the bare faces that join."}, "search": ["the learned potential PET-MAD, with D3's dispersion, relaxed 32 placings, and has a work of separation of 6.17 J/m² for this one", "MnIr ends, before relaxing and in one cell of its face, in MnIr, MnIr at 1.3 Å, MnIr at 2.6 Å", "MnIr's (112) is (101) on the fcc-like axes that are often used for it", "the potential has no spin, and was given V in place of Mn", "in the search, magnetic MnIr kept its bulk's structure throughout"], "other_endings": [], "bonding": "shortest distance across 2.66 Å (Pd–Mn, the film's atom first); contacts within 1.17 times their covalent radii and 0.7 Å of both atoms' shortest: Pd–Mn 29.5 per nm² at 2.66–2.74 Å, Pd–Ir 29.5 per nm² at 2.72–2.83 Å", "magnetism": ["bulk MnIr is antiferromagnetic, with 3.4 µB on Mn, which came lowest from 6 collinear starts in VASP's r²SCAN before it was relaxed, by 252 meV for each magnetic atom; longer and non-collinear orders weren't tried, and the real crystal's may differ", "in our DFT code's spheres, which differ from VASP's, its magnetic atoms nearest the interface have 3.7 µB on Mn, against 4.0 µB on Mn at the bare face; inside the slab they have 3.3 µB on Mn", "MnIr's cells are counted as magnetic ones, and its slab's moments needn't cancel", "with spins started as in the bulk, the joined cell has 10.2 µB, and its parts 3.8"], "moments_of_the_structures_atoms_bohr_magnetons": [3.98, 0.01, -3.58, 0.03, 3.4, -0.02, -3.4, -0.02, 3.31, -0.01, -3.34, -0.01, 3.28, -0.02, -3.45, 0.04, 3.72, 0.12, 0.41, 0.42, 0.44, 0.42, 0.41, 0.39, 0.34, 0.15, 0.26, 0.41, 0.42, 0.44, 0.42, 0.4, 0.38, 0.33, 0.22, 0.15], "structure": {"cell_A": [[3.858, 0.0, 0.0], [0.0, 5.276, 0.0], [0.0, 0.0, 38.4]], "symbols": "Mn Ir Mn Ir Mn Ir Mn Ir Mn Ir Mn Ir Mn Ir Mn Ir Mn Ir Pd Pd Pd Pd Pd Pd Pd Pd Pd Pd Pd Pd Pd Pd Pd Pd Pd Pd", "substrate_atoms": 18, "positions_from_the_learned_potential_A": [[0.0, 4.54, 7.64], [0.0, 1.9, 7.64], [1.93, 0.68, 8.96], [1.93, 3.31, 8.96], [0.0, 2.09, 10.27], [0.0, 4.72, 10.27], [1.93, 3.5, 11.59], [1.93, 0.86, 11.59], [0.0, 4.91, 12.9], [0.0, 2.27, 12.9], [1.93, 1.04, 14.22], [1.93, 3.68, 14.22], [0.0, 2.45, 15.54], [0.0, 5.09, 15.54], [1.93, 3.86, 16.85], [1.93, 1.23, 16.85], [0.0, 0.0, 18.17], [0.0, 2.64, 18.17], [1.93, 1.27, 30.76], [3.86, 2.59, 29.42], [1.93, 1.27, 27.98], [3.86, 2.59, 26.56], [1.93, 1.27, 25.17], [3.86, 2.59, 23.76], [1.93, 1.27, 22.35], [3.86, 2.59, 20.97], [1.93, 1.26, 19.54], [1.93, 3.91, 30.76], [3.86, 5.23, 29.42], [1.93, 3.91, 27.98], [3.86, 5.23, 26.56], [1.93, 3.91, 25.17], [3.86, 5.23, 23.75], [1.93, 3.91, 22.34], [3.86, 5.22, 20.89], [1.93, 3.93, 19.49]], "relaxed_positions_A": [[0.0, 4.54, 7.64], [0.0, 1.9, 7.64], [1.93, 0.68, 8.96], [1.93, 3.31, 8.96], [0.0, 2.09, 10.27], [0.0, 4.72, 10.27], [1.93, 3.5, 11.59], [1.93, 0.86, 11.59], [0.0, 4.91, 12.9], [0.0, 2.27, 12.9], [1.93, 1.04, 14.23], [1.93, 3.68, 14.21], [0.0, 2.45, 15.53], [0.0, 5.09, 15.52], [1.93, 3.85, 16.84], [1.93, 1.23, 16.83], [0.0, -0.03, 18.19], [0.0, 2.61, 18.12], [1.93, 1.28, 30.78], [3.86, 2.6, 29.44], [1.93, 1.28, 28.0], [3.86, 2.6, 26.58], [1.93, 1.28, 25.19], [3.86, 2.6, 23.77], [1.93, 1.29, 22.36], [3.86, 2.61, 20.95], [1.93, 1.29, 19.54], [1.93, 3.92, 30.78], [3.86, 5.24, 29.44], [1.93, 3.92, 28.0], [3.86, 5.24, 26.58], [1.93, 3.92, 25.19], [3.86, 5.24, 23.78], [1.93, 3.93, 22.36], [3.86, 5.25, 20.93], [1.93, 3.94, 19.5]], "largest_force_eV_per_A": 0.028}, "notes_on_the_results": {"warnings": ["The joined cell's moment differs from its parts' by more than an interface usually changes it, so the work includes a change of magnetic state."]}, "run_times": ["structure search with the learned potential PET-MAD and D3 (36 atoms): 82 s on 16 vCPUs (AMD EPYC).", "r²SCAN+rVV10 relaxation of a slab in our DFT code, 4 runs (18 to 36 atoms): 30 to 1,207 s each on 16 vCPUs (AMD EPYC).", "r²SCAN+rVV10 single point of a slab in our DFT code, 3 runs (18 to 36 atoms): 11 to 184 s each on 16 vCPUs (AMD EPYC)."]}